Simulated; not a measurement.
{"formula": "Ca2PtCu3Al4", "space_group": "P-4m2", "property": "orbital make-up of the electronic states", "method": {"name": "r²SCAN, with Löwdin's projections of the states", "program": "our DFT code", "known_error": "In our tests on 61 crystals, our DFT code and VASP agreed within 0.05 eV on a centre and 1 point on a share nine times in ten, but another choice of orbitals often changes a share by 10 to 60% of itself, and typically moves a centre by 0.1 eV, or by 0.3 for an early metal's d and 0.7 for a metal's p."}, "notes": ["Our DFT code projects the states on free atoms' orbitals, made orthogonal by Löwdin's method, and our own script averages over energy, so counts and shares are approximate.", "A shell's centre is the mean energy of the middle 80% of its filled states, over all its element's atoms, and its marks are the means around their 10% and 90% points. Its count includes its share of the bonds, so a formally empty shell has one too.", "Energies are from the Fermi level, and states are counted down to −12 eV, or −17 for Al 3p. A shell may have gaps between its marks, so its centre is a mean and needn't be a level. Weight in a distant band can pull a mark far out, and the centre too.", "Densities of states are of both spins, and are converged to about 5%, except beside narrow peaks and in dips. Those at the Fermi level are averaged over about 0.1 eV, so beside a steep edge they take in its tail.", "The rest of the states lies in shells that aren't named, such as most elements' outer s, or in no orbital, as between the atoms. Most metals' empty p shells aren't projected on, so their neighbours' counts and shares take in part of that weight.", "The empty d shell of Ca is projected on for the shares, and not for the counts.", "The d shell of Ca is wide enough to take in part of the neighbours' states, so its weight at the Fermi level can be too high.", "These states are calculated without spin–orbit coupling, which would split Pt 5d."], "values": {"filled_shells": {"Pt 5d": {"electrons_per_atom": 9.1, "centre_eV": -3.89, "lower_mark_eV": -5.3, "upper_mark_eV": -2.3}, "Cu 3d": {"electrons_per_atom": 9.7, "centre_eV": -3.45, "lower_mark_eV": -4.2, "upper_mark_eV": -2.8}, "Al 3p": {"electrons_per_atom": 2.6, "centre_eV": -2.79, "lower_mark_eV": -6.2, "upper_mark_eV": -0.4}}, "states_at_the_fermi_level_per_eV_per_atom": 0.44, "mean_states_per_eV_per_atom_in_ranges_from_the_fermi_level": {"−1.5 to 0 eV": 0.43, "−0.3 to 0 eV": 0.48, "0 to 0.3 eV": 0.42, "0 to 1.5 eV": 0.37}, "shares_at_the_fermi_level_percent": {"Al 3p": 49, "Ca 3d": 21, "Cu 3d": 7, "Pt 5d": 6, "the rest": 17}, "states_at_the_fermi_level_per_eV_per_atom_of_its_element": {"Ca 3d": 0.46, "Pt 5d": 0.28, "Cu 3d": 0.1, "Al 3p": 0.54}}, "structure": {"cell": {"a": 4.156, "c": 10.404}, "sites": [["Ca", "2g", 0, 0.5, 0.251], ["Pt", "1a", 0, 0, 0], ["Cu", "1b", 0.5, 0.5, 0], ["Cu", "2g", 0, 0.5, 0.6343], ["Al", "1c", 0.5, 0.5, 0.5], ["Al", "1d", 0, 0, 0.5], ["Al", "2g", 0, 0.5, 0.872]], "relaxed_in": "r²SCAN", "starting_structure": "a calculated one from the Alexandria database"}, "ground_state": {"method": "r²SCAN", "program": "our DFT code", "energy_above_hull_meV_per_atom": 87, "magnetic_order": "none"}, "notes_on_the_results": {"notes": ["Within 1.5 eV of the Fermi level the density of states, per eV and atom and averaged over about 0.1 eV, is highest (0.51) at −0.35 eV. Within 1.5 eV of the Fermi level it is lowest (0.28) at +1.45 eV."]}, "run_times": {"this_property": ["Our DFT code, r²SCAN single point with density of states, 2 runs (10 atoms, 324 k-points, 1,792-point k-mesh for the density of states): 22 to 27 s each on 16 vCPUs (AMD EPYC).", "Of these, the runs added for the analysis of the shells (methods run: r²SCAN) used 5.9 vCPU-minutes.", "Of these, the runs added for the analysis of the Fermi level (methods run: r²SCAN) used 7.2 vCPU-minutes.", "A calculation may also rest on runs that weren't added for it."]}}